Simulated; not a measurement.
{"formula": "FeCo4Al", "space_group": "C2/m", "property": "orbital make-up of the electronic states", "method": {"name": "r²SCAN, with Löwdin's projections of the states", "program": "our DFT code", "known_error": "In our tests on 61 crystals, our DFT code and VASP agreed within 0.05 eV on a centre and 1 point on a share nine times in ten, but another choice of orbitals often changes a share by 10 to 60% of itself, and typically moves a centre by 0.1 eV, or by 0.3 for an early metal's d and 0.7 for a metal's p."}, "notes": ["Our DFT code projects the states on free atoms' orbitals, made orthogonal by Löwdin's method, and our own script averages over energy, so counts and shares are approximate.", "A shell's centre is the mean energy of the middle 80% of its filled states, over all its element's atoms, and its marks are the means around their 10% and 90% points. Its count includes its share of the bonds, so a formally empty shell has one too.", "Energies are from the Fermi level, and states are counted down to −12 eV, or −17 for Al 3p. A shell may have gaps between its marks, so its centre is a mean and needn't be a level. Weight in a distant band can pull a mark far out, and the centre too.", "Densities of states are of both spins, and are converged to about 5%, except beside narrow peaks and in dips. Those at the Fermi level are averaged over about 0.1 eV, so beside a steep edge they take in its tail.", "The rest of the states lies in shells that aren't named, such as most elements' outer s, or in no orbital, as between the atoms. Most metals' empty p shells aren't projected on, so their neighbours' counts and shares take in part of that weight.", "The remaining notes are on the crystal's structure and ground state.", "r²SCAN puts the magnetic metals Cr, Fe and Co too low in energy beside many of their compounds, so one that has been made can seem unstable, most of all where that element is among its competing phases.", "r²SCAN can give a metal moments that are too large, or that the real one lacks, and can choose the wrong order."], "values": {"filled_shells": {"Fe 3d": {"electrons_per_atom": 6.7, "centre_eV": -3.31, "lower_mark_eV": -5.3, "upper_mark_eV": -1.5}, "Co 3d": {"electrons_per_atom": 7.8, "centre_eV": -2.91, "lower_mark_eV": -4.9, "upper_mark_eV": -1.1}, "Al 3p": {"electrons_per_atom": 2.7, "centre_eV": -4.29, "lower_mark_eV": -7.5, "upper_mark_eV": -1.3}}, "states_at_the_fermi_level_per_eV_per_atom": 0.73, "mean_states_per_eV_per_atom_in_ranges_from_the_fermi_level": {"−1.5 to 0 eV": 0.64, "−0.3 to 0 eV": 0.58, "0 to 0.3 eV": 0.76, "0 to 1.5 eV": 0.96}, "shares_at_the_fermi_level_percent": {"Co 3d": 79, "Fe 3d": 6, "Al 3p": 5, "the rest": 10}, "states_at_the_fermi_level_per_eV_per_atom_of_its_element": {"Fe 3d": 0.25, "Co 3d": 0.87, "Al 3p": 0.22}}, "structure": {"cell": {"a": 8.949, "b": 2.862, "c": 5.634, "beta": 108.23}, "sites": [["Fe", "2a", 0, 0, 0], ["Co", "4i", 0.3307, 0, 0.1587], ["Co", "4i", 0.3286, 0, 0.6692], ["Al", "2c", 0, 0, 0.5]], "relaxed_in": "r²SCAN", "starting_structure": "a calculated one from the Alexandria database"}, "ground_state": {"method": "r²SCAN", "program": "our DFT code", "energy_above_hull_meV_per_atom": 58, "magnetic_order": "ferromagnetic"}, "notes_on_the_results": {"notes": ["Within 1.5 eV of the Fermi level the density of states, per eV and atom and averaged over about 0.1 eV, is highest (1.64) at +1.20 eV. Within 1.5 eV of the Fermi level it is lowest (0.48) at −0.70 eV."]}, "run_times": {"this_property": ["Our DFT code, r²SCAN single point with density of states (6 atoms, 1,183 k-points, 6,912-point k-mesh for the density of states, spin-polarised): 73 s on 16 vCPUs (AMD EPYC)."]}}